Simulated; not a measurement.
{"formula": "LaB", "space_group": "Cmcm", "property": "one free layer's structure and bands, and the energy to peel it off the crystal", "method": {"name": "r²SCAN+rVV10", "program": "dft", "known_error": "Layers with moments or a Hubbard U are all but untested against measurement, and in our tests of r²SCAN+rVV10 on others its exfoliation energies lay within the wide scatter of measurements for three crystals and 35% under the one measurement for a fourth, and of gapless layers only graphene has been compared, whose work function it put 0.3 eV too low."}, "notes": ["The layer's values leave out spin–orbit coupling.", "r²SCAN can give a metal moments that the real one lacks, so the layer's may be false, and so may the bands that it has with them.", "The layer was relaxed with about 14 Å of vacuum between its images, keeping its symmetry, and wasn't tested for distortions or unstable vibrations. Its cell is converged to about 0.3% by its stress, with any steps made between relaxations in fixed cells.", "The space group and the ground state are the bulk crystal's, as are the sizes of the errors in the later notes, though their warnings about the method hold for the layer too."], "caution": "Some of these results are doubtful; see the notes after them.", "values": {"exfoliation_energy_meV_per_Å2": 74.4, "exfoliation_energy_meV_per_atom": 223, "layer_band_gap_eV": 0.0, "layer_states_at_fermi_level_per_eV_per_atom": 0.68, "layer_work_function_eV": 3.33, "layer_magnetic_order": "ferromagnetic", "layer_net_moment_μB_per_formula_unit": 0.27, "layer_thickness_between_outermost_nuclei_Å": 3.49, "layer_strain_when_freed_percent": {"least": -1.4, "greatest": 0.1}, "layer_spacing_in_the_crystal_Å": 7.38, "shortest_contact_between_layers_Å": 4.54}, "structure": {"free_layer": {"layer_group_in_its_standard_setting": "pmma", "cell": {"a": 3.201, "b": 3.706, "gamma": 90.0}, "columns": ["element", "x", "y", "height_Å"], "atoms": [["La", 0.75, 0.0, -1.745], ["La", 0.25, 0.0, 1.745], ["B", 0.25, 0.5, -0.281], ["B", 0.75, 0.5, 0.281]], "relaxed_in": "r²SCAN+rVV10"}, "bulk_crystal": {"cell": {"a": 3.757, "b": 14.753, "c": 3.197}, "sites": [["La", "4c", 0, 0.1207, 0.25], ["B", "4c", 0, 0.4824, 0.25]], "relaxed_in": "r²SCAN+rVV10", "starting_structure": "a calculated one from the Alexandria database"}}, "ground_state": {"method": "r²SCAN+rVV10", "program": "dft", "energy_above_hull_meV_per_atom": 38, "magnetic_order": "none"}, "notes_on_the_results": {"notes": ["Those differ slightly, which adds to the error of any difference between the runs, and can by itself fail a check.", "Unlike the crystal, the free layer has moments, from a start with parallel spins, which alone was tried.", "The shortest contact between the crystal's layers is La–La, which may be partly a chemical bond, unlike those in the van der Waals crystals of our tests."]}, "run_times": {"this_property": ["r²SCAN+rVV10 single point, 3 runs (4 atoms, 2,295 k-points): 9 to 15 s each on 16 vCPUs (AMD EPYC), summing to 35 s.", "r²SCAN+rVV10 single point, 4 runs (4 atoms, 255 k-points, cell with vacuum): from 14 s to 74 s (spin-polarised) on 4 vCPUs (AMD EPYC), summing to 3.6 min.", "r²SCAN+rVV10 relaxation in a fixed cell, 5 runs (4 atoms, 255 k-points, spin-polarised, cell with vacuum): from 67 s (4 steps) to 78 s (5 steps) on 16 vCPUs (AMD EPYC), summing to 5.9 min.", "r²SCAN+rVV10 single point with band energies (4 atoms, 255 k-points, bands at 216 k-points, spin-polarised, cell with vacuum): 30 s on 16 vCPUs (AMD EPYC).", "Together these used 2.1 vCPU-hours."]}}